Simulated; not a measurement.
{"formula": "Mn2Te3", "space_group": "P6_3/mcm", "property": "Bader charges", "method": {"name": "r²SCAN, with Bader's analysis of the density", "program": "our DFT code", "known_error": "In our tests on over 100 crystals, our DFT code's and VASP's mean charges of an element differed by 0.01 e in the median, and by about 0.3 e at most, in perchlorates, where our DFT code's match a calculation with all the electrons."}, "notes": ["A Bader charge is not an oxidation state: in a salt it's usually smaller, and in an alloy it also counts how the atoms share the space.", "Our own script averages the atoms' charges, and gives any maximum of the density on a bond between two like atoms of a non-metal or metalloid to those atoms.", "Electrons between the atoms, as in an electride, count as an atom's unless the density has a maximum there.", "The values leave out spin–orbit coupling.", "The remaining notes are on the crystal's structure and ground state.", "r²SCAN can give a metal moments that are too large, or that the real one lacks, and can choose the wrong order.", "r²SCAN's large moments on Mn made several metals' volumes over 5% too large in our tests."], "caution": "The crystal's structure or ground state is in some doubt; see the notes after the results.", "values": {"mean_charges_e": {"Mn": 0.92, "Te": -0.62}, "mean_basin_volumes_Å3": {"Mn": 13.0, "Te": 34.6}}, "structure": {"cell": {"a": 6.914, "c": 6.271}, "sites": [["Mn", "4d", "1/3", "2/3", 0], ["Te", "6g", 0.3212, 0, 0.25]], "relaxed_in": "r²SCAN", "starting_structure": "a calculated one from the Alexandria database"}, "ground_state": {"method": "r²SCAN", "program": "our DFT code", "energy_above_hull_meV_per_atom": 74, "magnetic_order": "ferromagnetic"}, "notes_on_the_results": {"notes": ["The remaining notes are on the crystal's structure and ground state.", "Another structure of this formula, one built by analogy with a form of Cr₂Te₃, in space group P-31c, lies 44 meV per atom below the crystal."]}, "run_times": {"this_property": ["Our DFT code, r²SCAN single point with Bader charges (10 atoms, 392 k-points, spin-polarised): 2.1 min on 4 vCPUs (Intel Xeon)."]}}